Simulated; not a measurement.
{"formula": "TiB2", "space_group": "P6/mmm", "property": "electron–phonon coupling and superconductivity", "method": {"name": "Harmonic phonons and their coupling to the electrons by linear response in r²SCAN, without spin–orbit coupling, and then the isotropic Eliashberg equations, with an assumed μ* of 0.13, the conventional value (arXiv:cond-mat/9604124), which we take at the phonons' root mean square energy", "program": "dft", "known_error": "In our tests on 39 superconductors it gave 0.3 to 5.5 times the measured transition temperature, and typically 1.3 times, on 20 its λ was typically 1.5 times the value inferred from experiment, and a few metals that hardly superconduct, or don't, got transitions of up to 12 K."}, "notes": ["The mesh of phonons stands for a supercell 12 Å wide. The electrons' smearing of 0.4 eV, with which the phonons were calculated, can hide a weak charge-density wave.", "A transition temperature of zero means that none was found down to 0.1 K."], "structure": {"cell": {"a": 3.025, "c": 3.222}, "sites": [["Ti", "1a", 0, 0, 0], ["B", "2d", "1/3", "2/3", 0.5]], "relaxed_in": "r²SCAN", "starting_structure": "a measured one from the Crystallography Open Database"}, "values": {"electron_phonon_coupling_lambda": 0.12, "lambda_by_the_element_that_moves": {"Ti": 0.06, "B": 0.06}, "three_lowest_branches_share_of_lambda_percent": 54, "most_strongly_coupled_share_of_the_zone_that_gives_half_of_lambda_percent": 22, "superconducting_temperature_K": 0.0, "superconducting_temperature_at_other_mu_star_K": {"0.10": 0, "0.16": 0}, "superconducting_temperature_anisotropic_K": 0.0, "sommerfeld_coefficient_with_phonon_enhancement_mJ_per_K2_per_mol_of_formula_units": 1.1, "states_of_both_spins_at_fermi_level_per_eV_per_atom": 0.13, "plasma_energy_eV": 3.8, "root_mean_square_fermi_speed_1e6_m_per_s": 0.59, "coupling_weighted_logarithmic_mean_phonon_energy_meV": 52, "coupling_weighted_root_mean_square_phonon_energy_meV": 64, "lambda_times_mean_square_phonon_energy_meV2": 490, "phonon_energy_below_which_half_of_lambda_lies_meV": 42, "highest_phonon_energy_meV": 110}, "measured": ["The measured resistivity is 7.4 μΩ cm, at 298 K, by four-point ac impedance, on a 99% dense polycrystal (from a paper on the web site osti.gov).", "A measured resistivity includes scattering by defects, and in a magnet by spins.", "Measured: Sommerfeld coefficient 0.36 mJ/(K²·mol of atoms).", "Measured: Sommerfeld coefficient 0.467 mJ/(K²·mol of atoms)."], "ground_state": {"method": "r²SCAN", "program": "dft", "energy_above_hull_meV_per_atom": 0, "magnetic_order": "none"}, "notes_on_the_results": {"notes": ["With an eighth of the points on the mesh for the Fermi surface, λ comes out 7% lower. That is usually mostly the coarser mesh's own error, and no error bar. The full mesh's density of states is within 3% of the converged one. The phonons' own mesh wasn't refined."]}, "run_times": {"this_property": ["r²SCAN single point (3 atoms, 448 k-points): 1 s on 4 vCPUs (Intel Xeon 6975P-C).", "r²SCAN relaxation (3 atoms, 12×12×12 k-mesh, 4 steps): 5 s on 4 vCPUs (Intel Xeon 6975P-C).", "r²SCAN relaxation (3 atoms, 10,164 k-points, 4 steps): 7 s on one H100 GPU.", "r²SCAN DFPT electron–phonon coupling with its ground state, Boltzmann resistivity and Eliashberg equations (3 atoms, 12×12×12 k-mesh, 4×4×4 q-mesh, 32×32×32 fine k- and q-mesh): 15 min on 16 vCPUs (Intel Xeon).", "Together these used 4.0 vCPU-hours and 7 s of an H100."]}}